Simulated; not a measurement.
{"layers_of": "Cp", "formula": "C5H5", "series": "Only the coverage changes.", "abbreviations": {"Cp": "cyclopentadienyl, C5H5"}, "face": "Mo₃Si(110)", "about": "Part of a network of reactions for the thermal atomic layer deposition of Mo3Si on itself. The slab was cut from the crystal at rev-vdW-DF2's lattice (a = 4.891 Å), and is 6.7 Å thick, with its lowest 44% of atoms held and Si outermost. In rev-vdW-DF2 it had the lowest surface energy of 15 endings of 5 low-index faces that aren't polar, each in its smallest cell, at chemical potentials midway between those of the film's equilibria with its two neighbouring solids. In rev-vdW-DF2's tests of this slab with Cl, CO and an adatom, a finer k-mesh than the energies' moved an energy of adsorption by up to 0.008 eV (0.5%), a wider cell (where the site was the same) by 0.005 eV (0.3%), and more held layers by 0.05 eV (3.1%), where the percentages are of those energies' mean size.", "method": "Plane-wave PAW DFT in our DFT code. rev-vdW-DF2 made the structures and vibrations, from starts that learned potentials proposed, and r²SCAN+rVV10, optB88-vdW and RPBE are single points on those structures. optB88-vdW is close kin to rev-vdW-DF2, so their agreement shows little. RPBE has no dispersion, so it binds large fragments too weakly, to the slab and to each other. A star marks what is adsorbed. Energies are electronic, with no zero-point energy unless they say so. PET-MAD ran with D3 dispersion. The slab is Mo48Si24, with its lowest 32 atoms held, in a cell of 1.35 nm² by 25 Å, with a dipole correction. Its k-mesh is 2×2 shifted for structures and 3×3 shifted for energies, which are extrapolated from a Gaussian smearing of 0.2 eV. Each energy had a search for lower electronic states. rev-vdW-DF2's also tested for a magnet, and the other methods have spin only where it found one. Each layer is the lowest that was found with every copy whole and touching the slab, and with no atom of the slab over about 1.8 Å from its site. It has to repeat with the cell, so an order that doesn't fit is missed. Copies may not come within bonding distance, of about 1.25 single bonds, except by metal, Si or B atoms, or as bare P. Nothing here tests a layer against breaking up, or against a compound of the film. The cell holds only a few copies, and some counts can't pack evenly in it. So where the binding jumps, and by how much, depends on the cell as well as on the ligand. ", "known_errors": ["Against 9 binding energies of H, O and small molecules on Ru, Rh and Ir, derived from measurements, the mean absolute error was 0.33 eV (29% of the mean size) in rev-vdW-DF2, 0.49 (43%) in r²SCAN+rVV10, 0.33 (29%) in optB88-vdW and 0.29 (25%) in RPBE. In rev-vdW-DF2, all of them were too strong. RPBE's error is mostly that of NH₃ and two alkanes, which it binds too weakly or not at all. In rev-vdW-DF2, 7 differences between them of over 0.2 eV (0.61 on average) were 25% off, and 100% had the right sign. So rev-vdW-DF2 missed our pass mark (0.2 eV and 25%, with differences under 50% off and 85% right in sign). Trends between faces are barely tested. No measured case had a halogen, a precursor or a large ligand, or was on Mo or a compound.", "Against the 7 densest layers seen in vacuum on Ru and Rh, the mean absolute error was 0.10 of a layer (17% of the mean size) in rev-vdW-DF2, 0.14 (23%) in r²SCAN+rVV10, 0.10 (17%) in optB88-vdW and 0.08 (14%) in RPBE. Ours end where one more molecule binds by under 30 kT, partly at assumed temperatures, and Cl's and Br's were 56% and 31% too dense in rev-vdW-DF2, though slow sticking may limit the measured ones. Against 2 measured falls of binding with coverage on Ru, the mean absolute error was 0.18 eV (41% of the mean size) in rev-vdW-DF2, 0.15 (34%) in r²SCAN+rVV10, 0.18 (40%) in optB88-vdW and 0.07 (16%) in RPBE. So rev-vdW-DF2 met our pass mark (20% in the layers, and 0.2 eV and 50% in the falls). No measured case was of a large ligand, or on Mo or a compound.", "For 42 random fragments and faces, a search twice as long from another seed differed by 0.010 eV a copy on average over 216 counts (4% of their mean change with coverage), and 0.24 at worst, where no atom of the slab had moved by over 0.8 Å. Where one had, it was 0.037 eV a copy on average over 69 counts (11% of their mean change with coverage), and 0.23 at worst.", "In 54 random cases with no spin in the narrower cells, VASP's r²SCAN+rVV10 gave the changes in a copy's mean energy with coverage within 0.011 eV of this program's on average (2.4% of their mean size), and 0.05 eV at worst."], "search": "At each count the learned potential PET-MAD began 80 to 96 relaxations, of ordered and random arrangements and of changes to the lowest. Another learned potential also ranked the lowest, with short anneals. DFT relaxed up to 5 of each count, and a lower one may exist.", "reaction": "5 CH4(g) → (Cp)* + 7.5 H2(g)", "how_to_read": "A further copy's energy is the mean for those added since the row before. Structures have z from the clean slab's highest atom, and leave out H. Distances between copies leave out H.", "clean_face_in_rev-vdW-DF2": {"sides_Å": [[11.98, 0.0], [-3.99, 11.3]], "repeats_of_its_smallest_cell": 4, "work_function_eV": 4.7, "highest_atoms_Å": "Mo 9.42 0.62 -2.37; Mo 5.43 3.44 -2.37; Mo -2.56 9.09 -2.37; Mo 1.44 6.27 -2.37; Mo 6.55 0.79 -2.37; Mo 2.56 3.61 -2.37; Mo 6.55 9.26 -2.37; Mo -1.44 6.44 -2.37; Mo 3.99 7.77 -1.53; Mo 0.00 10.59 -1.53; Mo 7.99 4.94 -1.53; Mo 0.00 2.12 -1.53; Mo 2.00 9.18 -1.52; Mo 2.00 0.71 -1.53; Mo 5.99 6.35 -1.53; Mo 9.98 3.53 -1.53; Mo 4.45 10.52 -0.58; Mo 4.45 2.05 -0.58; Mo 8.44 7.70 -0.58; Mo 0.45 4.88 -0.58; Mo 7.53 2.18 -0.58; Mo 3.54 5.01 -0.58; Mo 7.53 10.66 -0.58; Mo -0.45 7.83 -0.58; Si 6.04 0.06 0.00; Si 2.04 2.89 0.00; Si 6.04 8.54 0.00; Si -1.95 5.71 0.00; Si 1.95 7.00 0.00; Si -2.04 9.82 0.00; Si 5.94 4.17 0.00; Si 9.94 1.35 0.00"}, "layers": [{"copies": 1, "per_nm²": 0.7, "each_further_copy_eV": {"rev-vdW-DF2": 5.17, "r²SCAN+rVV10": 5.91, "optB88-vdW": 5.13, "RPBE": 6.61, "range": "1.48 eV, 26% of their mean size (0.78 eV without RPBE)", "signs": "agree"}, "in_rev-vdW-DF2": {"copies_by_their_bonds": {"C to 1 Mo; C to 1 Si": 1}, "bonds_to_the_slab_Å": {"C–Mo": "2.64", "C–Si": "2.02"}, "mean_bader_charge_e": -0.52, "work_function_eV": 4.4, "largest_move_of_a_slab_atom_Å": 0.11, "structure_Å": "C 0.13 -2.32 2.88; C 1.50 -2.23 2.71; C 1.82 -0.97 2.05; C 0.53 -0.25 1.93; C -0.47 -1.09 2.42"}}, {"copies": 2, "per_nm²": 1.5, "each_further_copy_eV": {"rev-vdW-DF2": 5.2, "r²SCAN+rVV10": 5.94, "optB88-vdW": 5.14, "RPBE": 6.64, "range": "1.50 eV, 26% of their mean size (0.80 eV without RPBE)", "signs": "agree"}, "mean_of_all_copies_eV": {"rev-vdW-DF2": 5.18, "r²SCAN+rVV10": 5.92, "optB88-vdW": 5.14, "RPBE": 6.63}, "in_rev-vdW-DF2": {"copies_by_their_bonds": {"C to 1 Mo; C to 1 Si": 2}, "bonds_to_the_slab_Å": {"C–Mo": "2.65", "C–Si": "2.03"}, "to_the_nearest_other_copy_Å": "5.11", "mean_bader_charge_e": -0.54, "work_function_eV": 4.22, "largest_move_of_a_slab_atom_Å": 0.11, "structure_Å": "C -0.89 7.67 2.44; C -2.24 7.86 2.90; C -2.59 9.18 2.73; C -1.51 9.88 2.05; C -0.42 8.88 1.94; C 3.54 4.54 2.44; C 4.16 3.33 2.90; C 5.52 3.44 2.73; C 5.82 4.69 2.05; C 4.52 5.39 1.94"}}, {"copies": 3, "per_nm²": 2.2, "each_further_copy_eV": {"rev-vdW-DF2": 5.25, "r²SCAN+rVV10": 6.0, "optB88-vdW": 5.28, "RPBE": 7.1, "range": "1.85 eV, 31% of their mean size (0.75 eV without RPBE)", "signs": "agree"}, "mean_of_all_copies_eV": {"rev-vdW-DF2": 5.21, "r²SCAN+rVV10": 5.95, "optB88-vdW": 5.18, "RPBE": 6.78}, "in_rev-vdW-DF2": {"copies_by_their_bonds": {"C to 1 Si": 1, "C to 1 Mo; C to 1 Si": 1, "C to 1 Mo (×3); C to 1 Si (×2)": 1}, "bonds_to_the_slab_Å": {"C–Mo": "2.20 to 2.68", "C–Si": "1.95 to 2.05"}, "to_the_nearest_other_copy_Å": "3.46 to 4.42", "mean_bader_charge_e": -0.84, "work_function_eV": 3.98, "largest_move_of_a_slab_atom_Å": 0.17, "structure_Å": "C 0.57 8.15 1.98; C 1.93 7.59 2.04; C 1.80 6.32 2.73; C 0.46 6.07 2.95; C -0.30 7.20 2.52; C 7.15 2.06 2.43; C 5.80 2.18 2.90; C 5.39 3.49 2.73; C 6.44 4.24 2.06; C 7.58 3.29 1.94; C 6.92 10.10 1.92; C 6.92 8.62 1.74; C 8.39 8.22 1.63; C 9.22 9.52 1.77; C 8.20 10.61 1.87"}}, {"copies": 4, "per_nm²": 3.0, "each_further_copy_eV": {"rev-vdW-DF2": 5.28, "r²SCAN+rVV10": 6.05, "optB88-vdW": 5.05, "RPBE": 6.8, "range": "1.75 eV, 30% of their mean size (1.00 eV without RPBE)", "signs": "agree"}, "mean_of_all_copies_eV": {"rev-vdW-DF2": 5.23, "r²SCAN+rVV10": 5.97, "optB88-vdW": 5.15, "RPBE": 6.79}, "in_rev-vdW-DF2": {"copies_by_their_bonds": {"C to 1 Si": 2, "C to 1 Mo; C to 1 Si": 2}, "bonds_to_the_slab_Å": {"C–Mo": "2.64", "C–Si": "2.04 to 2.06"}, "to_the_nearest_other_copy_Å": "3.82 to 3.83", "mean_bader_charge_e": -0.55, "work_function_eV": 4.09, "largest_move_of_a_slab_atom_Å": 0.11, "structure_Å": "C -1.79 5.27 2.08; C -2.41 4.02 2.49; C -1.44 3.06 2.67; C -0.16 3.65 2.44; C -0.33 4.99 2.09; C -2.41 9.22 2.80; C -2.14 10.44 2.05; C -3.46 11.10 1.91; C -4.42 10.26 2.46; C -3.77 9.10 2.99; C 1.58 9.68 2.49; C 2.54 8.71 2.67; C 3.83 9.29 2.44; C 3.66 10.63 2.09; C 2.20 10.92 2.08; C 4.21 3.45 2.99; C 5.57 3.58 2.80; C 5.84 4.79 2.05; C 4.54 5.46 1.91; C 3.57 4.62 2.46"}}, {"copies": 5, "per_nm²": 3.7, "each_further_copy_eV": {"rev-vdW-DF2": 6.61, "r²SCAN+rVV10": 7.29, "optB88-vdW": 6.69, "RPBE": 8.61, "range": "2.00 eV, 27% of their mean size (0.68 eV without RPBE)", "signs": "agree"}, "mean_of_all_copies_eV": {"rev-vdW-DF2": 5.5, "r²SCAN+rVV10": 6.24, "optB88-vdW": 5.46, "RPBE": 7.15}, "in_rev-vdW-DF2": {"copies_by_their_bonds": {"C to 1 Si": 3, "C to 1 Mo (×3); C to 1 Mo and 1 Si; C to 1 Si": 2}, "bonds_to_the_slab_Å": {"C–Mo": "2.18 to 2.61", "C–Si": "1.92 to 2.07"}, "to_the_nearest_other_copy_Å": "3.06 to 3.38", "mean_bader_charge_e": -0.91, "work_function_eV": 3.99, "largest_move_of_a_slab_atom_Å": 0.22, "structure_Å": "C 5.71 10.00 3.63; C 4.35 10.05 3.15; C 4.17 9.08 2.19; C 5.45 8.32 2.05; C 6.35 8.97 3.02; C 7.19 1.48 1.78; C 5.77 1.07 1.61; C 4.96 2.33 1.63; C 5.95 3.50 1.78; C 7.29 2.86 1.82; C -2.23 11.22 2.77; C -1.22 11.55 3.62; C -0.22 10.49 3.60; C -0.63 9.52 2.73; C -1.93 9.92 2.14; C 0.84 5.62 1.80; C 2.27 6.01 1.64; C 3.06 4.74 1.62; C 2.06 3.58 1.76; C 0.72 4.23 1.79; C 9.82 4.93 3.29; C 8.70 4.86 4.08; C 7.68 5.73 3.53; C 8.17 6.33 2.42; C 9.57 5.89 2.18"}}, {"copies": 6, "per_nm²": 4.4, "each_further_copy_eV": {"rev-vdW-DF2": 6.62, "r²SCAN+rVV10": 7.35, "optB88-vdW": 6.57, "RPBE": 8.86, "range": "2.29 eV, 31% of their mean size (0.78 eV without RPBE)", "signs": "agree"}, "mean_of_all_copies_eV": {"rev-vdW-DF2": 5.69, "r²SCAN+rVV10": 6.42, "optB88-vdW": 5.65, "RPBE": 7.44}, "in_rev-vdW-DF2": {"copies_by_their_bonds": {"C to 1 Si": 2, "C to 1 Si; H to 1 Mo": 1, "C to 1 Mo (×3); C to 1 Si (×2)": 1, "C to 1 Mo; C to 1 Si": 1, "C to 1 Mo (×3); C to 1 Mo and 1 Si; C to 1 Si": 1}, "bonds_to_the_slab_Å": {"C–Mo": "2.20 to 2.64", "C–Si": "1.91 to 2.14", "H–Mo": "2.08"}, "to_the_nearest_other_copy_Å": "3.12 to 3.20", "mean_bader_charge_e": -0.86, "work_function_eV": 3.88, "largest_move_of_a_slab_atom_Å": 0.25, "structure_Å": "C -0.24 9.64 3.81; C -1.63 9.27 4.01; C -2.17 8.89 2.82; C -1.14 9.04 1.75; C 0.06 9.51 2.48; C 0.76 5.79 1.90; C 2.14 6.29 1.76; C 3.02 5.04 1.60; C 2.08 3.82 1.75; C 0.71 4.41 1.80; C 11.53 -0.06 1.88; C 12.54 0.56 2.61; C 11.99 1.70 3.26; C 10.65 1.82 2.93; C 10.31 0.74 2.02; C 5.62 9.37 4.01; C 4.36 9.77 3.43; C 4.16 9.07 2.27; C 5.32 8.17 2.03; C 6.19 8.42 3.20; C 4.84 1.20 1.77; C 6.19 0.56 1.75; C 7.17 1.73 1.64; C 6.37 2.97 1.61; C 4.94 2.58 1.75; C 9.88 5.02 3.34; C 8.82 4.77 4.17; C 7.62 5.29 3.57; C 7.94 5.87 2.37; C 9.40 5.76 2.14"}}, {"copies": 7, "per_nm²": 5.2, "each_further_copy_eV": {"rev-vdW-DF2": 7.23, "r²SCAN+rVV10": 7.94, "optB88-vdW": 6.88, "RPBE": 8.87, "range": "1.99 eV, 26% of their mean size (1.06 eV without RPBE)", "signs": "agree"}, "mean_of_all_copies_eV": {"rev-vdW-DF2": 5.91, "r²SCAN+rVV10": 6.64, "optB88-vdW": 5.82, "RPBE": 7.64}, "in_rev-vdW-DF2": {"copies_by_their_bonds": {"C to 1 Si": 5, "C to 1 Mo; C to 1 Si": 1, "C to 1 Mo; C to 1 Si; C to 2 Mo and 1 Si; H to 1 Mo": 1}, "bonds_to_the_slab_Å": {"C–Mo": "2.37 to 2.49", "C–Si": "1.95 to 2.25", "H–Mo": "1.97"}, "to_the_nearest_other_copy_Å": "2.89 to 3.19", "mean_bader_charge_e": -0.62, "work_function_eV": 4.05, "largest_move_of_a_slab_atom_Å": 0.21, "structure_Å": "C 6.83 5.09 3.66; C 6.18 3.84 4.00; C 6.18 3.02 2.90; C 6.88 3.71 1.79; C 7.28 5.01 2.38; C -1.69 5.01 2.01; C -0.25 4.81 1.82; C 0.38 5.91 2.46; C -0.59 6.72 3.08; C -1.84 6.15 2.87; C 4.55 8.38 3.92; C 4.65 7.72 2.74; C 5.92 8.12 2.07; C 6.47 9.17 2.97; C 5.66 9.30 4.05; C 9.66 2.13 3.22; C 10.58 2.29 4.20; C 11.78 1.57 3.85; C 11.61 0.98 2.63; C 10.23 1.24 2.15; C -1.38 9.85 2.01; C -0.75 11.05 2.62; C -1.23 11.21 3.88; C -2.20 10.16 4.16; C -2.30 9.36 3.06; C 1.86 9.36 2.37; C 2.74 10.39 1.77; C 3.05 11.29 2.90; C 2.39 10.86 4.01; C 1.65 9.66 3.68; C 3.03 4.64 3.04; C 2.16 3.58 3.08; C 2.45 2.69 1.99; C 3.68 3.21 1.33; C 3.90 4.51 1.93"}}, {"copies": 8, "per_nm²": 5.9, "each_further_copy_eV": {"rev-vdW-DF2": 7.55, "r²SCAN+rVV10": 8.17, "optB88-vdW": 7.44, "RPBE": 10.01, "range": "2.57 eV, 31% of their mean size (0.73 eV without RPBE)", "signs": "agree"}, "mean_of_all_copies_eV": {"rev-vdW-DF2": 6.11, "r²SCAN+rVV10": 6.83, "optB88-vdW": 6.02, "RPBE": 7.94}, "in_rev-vdW-DF2": {"copies_by_their_bonds": {"C to 1 Si": 6, "C to 1 Mo; C to 1 Si": 2}, "bonds_to_the_slab_Å": {"C–Mo": "2.44 to 2.69", "C–Si": "1.98 to 2.02"}, "to_the_nearest_other_copy_Å": "2.87 to 3.10", "mean_bader_charge_e": -0.6, "work_function_eV": 3.9, "largest_move_of_a_slab_atom_Å": 0.2, "structure_Å": "C 2.47 2.59 4.03; C 1.50 2.39 3.09; C 2.12 1.92 1.85; C 3.56 1.84 2.18; C 3.75 2.28 3.46; C 2.50 11.07 4.17; C 1.55 10.93 3.21; C 2.18 10.50 1.94; C 3.61 10.37 2.30; C 3.79 10.76 3.60; C -1.09 5.46 3.90; C -2.27 5.45 3.18; C -2.03 4.85 1.87; C -0.60 4.47 1.89; C -0.06 4.90 3.10; C 3.58 5.62 3.57; C 3.28 6.93 4.08; C 2.51 7.60 3.17; C 2.23 6.71 2.02; C 3.01 5.48 2.33; C 11.24 0.34 3.96; C 10.68 1.61 4.36; C 10.07 2.17 3.28; C 10.11 1.22 2.14; C 10.95 0.11 2.65; C 7.27 2.84 3.83; C 7.02 4.20 4.25; C 6.42 4.88 3.23; C 6.17 3.95 2.11; C 6.82 2.68 2.55; C -1.42 9.39 4.10; C -1.83 10.29 3.16; C -1.22 9.96 1.86; C -0.45 8.73 2.14; C -0.57 8.41 3.47; C 6.06 8.34 3.10; C 7.38 8.45 3.49; C 8.20 7.80 2.54; C 7.39 7.20 1.58; C 5.99 7.62 1.86"}}], "denser_layers": "With 9 copies PET-MAD's relaxations left no such layer: two copies came within bonding distance (31 starts); a copy rose out of contact with the slab (1 start). DFT didn't try that count. So the last row is where the search ended, and a real layer may saturate before or after it.", "whether_the_methods_agree_on_further_copies": {"margin_eV": 0.05, "on_each_member's_sign": {"agree": 8, "disagree": 0}, "on_each_pair's_order": {"agree": 22, "disagree": 4, "too_close_to_tell": 2}}, "run_times": ["a search for a fragment's layers with the learned potential PET-MAD (192 atoms): 9,093 s on 16 vCPUs (AMD EPYC).", "anneals by molecular dynamics, and relaxations with a learned potential, and not DFT, 8 runs (82 to 152 atoms): 97 to 133 s each on one shared H100.", "relaxations with a learned potential, and not DFT, 8 runs (82 to 152 atoms): 2 to 3 s each on one shared H100.", "rev-vdW-DF2 relaxation of a slab in our DFT code, 35 runs (72 to 152 atoms): 31 to 1,316 s each on 16 vCPUs (AMD EPYC, Intel Xeon).", "rev-vdW-DF2 single point on a slab in our DFT code, with a search for lower electronic states, 10 runs (72 to 152 atoms): 15 to 834 s each on 16 vCPUs (AMD EPYC, Intel Xeon).", "r²SCAN+rVV10 single point on a slab in our DFT code, with a search for lower electronic states, 9 runs (72 to 152 atoms): 108 to 378 s each on 16 vCPUs (AMD EPYC, Intel Xeon).", "optB88-vdW single point on a slab in our DFT code, with a search for lower electronic states, 9 runs (72 to 152 atoms): 43 to 90 s each on 16 vCPUs (AMD EPYC, Intel Xeon).", "RPBE single point on a slab in our DFT code, with a search for lower electronic states, 9 runs (72 to 152 atoms): 33 to 151 s each on 16 vCPUs (AMD EPYC, Intel Xeon)."]}